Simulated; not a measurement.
{"formula": "Ti3Ni4Bi2Sb2", "space_group": "I-42m", "property": "second-order optical susceptibility", "method": {"name": "r²SCAN perturbation theory to third order, for the electrons at low frequency with the ions held", "program": "The DFT code, with our own scripts for the figures over directions", "known_error": "In our tests on CdTe, ZnGeP₂, GaAs and ZnO, whose gaps in r²SCAN are under 1.5 eV, the largest entries were 1.2, 1.2, 1.35 and 3.2 times those measured with infrared light (ZnO's by Zu et al., arXiv:2304.14532), and a smaller entry was far rougher."}, "notes": ["The response has local fields but no excitons, and keeps r²SCAN's own gap, which is about 0.6 eV on its k-mesh, though a mesh can miss the band edges.", "d is half of χ⁽²⁾, in Voigt's notation with x, y and z along a, b and c. Symmetry, and Kleinman's at low frequency, gives the entries that aren't listed, and all change sign in the inverted crystal.", "A powder's d is Kurtz and Perry's root mean square over orientations, which ignores phase matching. The largest d is a size, without its sign.", "A direction in square brackets is a lattice vector's.", "If spin–orbit coupling, which this response leaves out, makes the real gap narrower than r²SCAN's is without it, the electrons' response is probably larger, and if it closes or inverts the gap these values don't hold.", "The tests that give the known error had no compound of Bi."], "caution": "The crystal's structure or ground state is in some doubt; see the notes after the results.", "values": {"powder_d_pm_per_V": 89.4, "largest_d_with_pump_and_harmonic_polarised_alike_pm_per_V": 122, "light_polarised_for_that_d": "along [221]", "d_pm_per_V": {"d14": -106}, "refractive_indices_for_light_polarised": {"across c": 4.625, "along c": 4.649}, "miller_ratio_pm_per_V": 0.01}, "structure": {"cell": {"a": 5.929, "c": 11.845}, "sites": [["Ti", "2a", 0, 0, 0], ["Ti", "4d", 0, 0.5, 0.25], ["Ni", "8i", 0.2351, 0.2351, 0.134], ["Bi", "4c", 0, 0.5, 0], ["Sb", "4e", 0, 0, 0.2635]], "relaxed_in": "r²SCAN", "starting_structure": "a calculated one from the Open Quantum Materials Database"}, "ground_state": {"method": "r²SCAN", "program": "dft", "energy_above_hull_meV_per_atom": 0, "magnetic_order": "none"}, "notes_on_the_results": {"notes": ["Miller's ratio is the powder's d over the cube of the mean linear susceptibility. The run bounds its own numerical error at 0.48 pm/V in an entry of d.", "The remaining notes are on the crystal's structure and ground state.", "Without spin–orbit coupling, a narrow gap in r²SCAN of a compound of Sb, Te, Hg or Tl can be too wide as well as too narrow."]}, "run_times": {"this_property": ["r²SCAN DFPT Raman tensors and χ⁽²⁾ with their ground state (11 atoms, 4×4×4 k-mesh, further k-points of its own for the field's response): 2.0 min on 16 vCPUs (AMD EPYC)."]}}